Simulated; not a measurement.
{"material": "amorphous Al₂O₃", "defect": "interstitial Al", "method": "These results are calculated by density functional theory, in the hybrid HSE06 unless a key names another functional. The film is modelled by 6 periodic cells, with no surface, which were chosen from 8 for a low energy and a wide gap. First the learned potential PET-MAD-S 1.6 quenched them from the melt at about 60 K/ps, with springs to keep hot anions from pairing. r²SCAN then aged each by keeping whichever of over 100 local disturbances lowered it, and r²SCAN+rVV10 relaxed it to zero stress. Plain r²SCAN then relaxed its atoms once more. Each site is a random hollow of a cell. The film only relaxes about the defect, and isn't melted or annealed with it. The search can move the defect by a bond or more, and to another place at each charge. Our plane-wave PAW DFT code relaxed each charge at fixed volume and spin, first in r²SCAN (500 eV) from distorted starts and from the neighbouring charges' structures, and then in HSE06 (450 eV) from the best of those, at the k-point (¼, ¼, ¼), with Γ too for the band edges. Spin–orbit coupling and zero-point motion are left out. Charged cells have Kumagai and Oba's correction, and vertical levels that of Gake et al., both in our own code, with the film's dielectric constants from perturbation theory in r²SCAN, at Γ in one to three of its cells.", "known_error": "In our tests, mostly on vacancies, H and main-group guests in oxides and nitrides, a site's thermodynamic level in HSE06 moved by 0.05 eV in VASP at the same structures (root mean square), by 0.2 in a cell four times as large, and by 0.2 with 60% more starts, which moved a mean of six sites by 0.1. Most hardly moved, and a few by 1 eV or more. Those starts moved HSE06's vertical levels by 0.4 eV, and formation energies in both HSE06 and r²SCAN by 0.2, apart from two sites in Si₃N₄. Where we compared them, HSE06's gaps of such cells lay from about 1.5 eV under measured ones (SiO₂ and AlN) to about 1 over (Nb₂O₅), so whether a level near an edge is in a real film's gap isn't settled.", "check_against_measurements": "In HSE06, eleven vertical levels in amorphous oxides were 0.9 eV from measured absorption, photoemission and detrapping energies (root mean square), which misses our bar of 0.6, though an absorption also has the attraction that these leave out. The error in a change was 1.2 eV, against 2.1 for predicting none. HSE06's thermodynamic levels in two silicate glasses failed against redox potentials in melts: under 80% of pairs were in order, and changes were worse than predicting none. A melt compensates each charge and these cells don't, and the errors follow the defect's charge, by about 1 eV for each unit.", "definitions": "A level is the Fermi level at which two relaxed charges are equal in energy, whatever barrier lies between them. A vertical level keeps the atoms of its first charge, and has no attraction between electron and hole. Each method's edges are its own highest filled and lowest empty levels of the same cell with nothing added. They can be tail states, and they and the film's own traps can lie on the miscoordinated atoms that a fast quench leaves. U is the level at which a charge gains an electron less that at which it loses one. It is given only at sites where every carrier is on or beside the defect, so its mean needn't be the difference of the mean levels. A carrier counts as spread if under about half of it lies in a sphere of 15 atoms' volume. So small a cell can't hold a shallow, hydrogen-like state. A state with no unpaired electron is spin-restricted. Each method has its own state of each charge, which is the lowest that it found, except that one with a spread carrier has to be 0.7 eV lower to count, and one with a carrier trapped elsewhere 0.5 eV. Charges that weren't tried can be lower, as the film itself can trap further carriers. A bond is any contact within 0.45 Å of the covalent radii's sum that no third atom bridges at over 80°. Formation energies have the Fermi level at the method's own valence edge, and exchange atoms with fcc Al. They leave out what the glass itself gained, where undoing the defect shows a gain.", "charges_tried": ["+3", "+2", "+1"], "sites": 6, "levels": [{"charges": "+3/+2", "above_valence_edge_in_hse06_ev": {"mean": 3.79, "standard_deviation": 0.25, "sites": 6}, "below_conduction_edge_in_hse06_ev": {"mean": 1.67, "standard_deviation": 0.29, "sites": 6}, "above_valence_edge_by_site_in_hse06_ev": [4.12, 3.44, 3.64, 3.76, 4.02, 3.77], "above_valence_edge_in_r2scan_ev": {"mean": 2.82, "standard_deviation": 0.26, "sites": 6}}, {"charges": "+2/+1", "above_valence_edge_in_hse06_ev": {"mean": 3.38, "standard_deviation": 0.3, "sites": 6}, "below_conduction_edge_in_hse06_ev": {"mean": 2.08, "standard_deviation": 0.4, "sites": 6}, "above_valence_edge_by_site_in_hse06_ev": [2.92, 3.28, 3.57, 3.7, 3.19, 3.63], "above_valence_edge_in_r2scan_ev": {"mean": 2.59, "standard_deviation": 0.27, "sites": 6}}, {"charges": "+3/+1", "above_valence_edge_in_hse06_ev": {"mean": 3.59, "standard_deviation": 0.13, "sites": 6}, "below_conduction_edge_in_hse06_ev": {"mean": 1.88, "standard_deviation": 0.26, "sites": 6}, "above_valence_edge_by_site_in_hse06_ev": [3.52, 3.36, 3.61, 3.73, 3.6, 3.7], "above_valence_edge_in_r2scan_ev": {"mean": 2.71, "standard_deviation": 0.1, "sites": 6}}], "vertical_levels": [{"from_charge": "+2", "to_charge": "+3", "above_valence_edge_in_hse06_ev": {"mean": 1.35, "standard_deviation": 0.38, "sites": 6}, "below_conduction_edge_in_hse06_ev": {"mean": 4.11, "standard_deviation": 0.5, "sites": 6}, "above_valence_edge_by_site_in_hse06_ev": [0.63, 1.5, 1.54, 1.26, 1.48, 1.7]}, {"from_charge": "+2", "to_charge": "+1", "above_valence_edge_in_hse06_ev": {"mean": 4.8, "standard_deviation": 0.53, "sites": 2}, "below_conduction_edge_in_hse06_ev": {"mean": 0.8, "standard_deviation": 0.63, "sites": 2}, "above_valence_edge_by_site_in_hse06_ev": [4.42, null, 5.17, null, null, null], "notes_on_hse06": ["At 4 of the 6 sites there is no value, as a carrier lay away from the defect, the orbital nearest the gap wasn't the defect's, the changed state wasn't found on it, or a calculation failed. The mean leaves such sites out."]}, {"from_charge": "+1", "to_charge": "+2", "above_valence_edge_in_hse06_ev": {"mean": 1.32, "standard_deviation": 0.32, "sites": 6}, "below_conduction_edge_in_hse06_ev": {"mean": 4.15, "standard_deviation": 0.32, "sites": 6}, "above_valence_edge_by_site_in_hse06_ev": [1.32, 1.16, 1.39, 1.88, 0.93, 1.21]}], "u_by_charge_in_hse06_ev": {"+2": {"mean": -0.41, "standard_deviation": 0.49, "sites": 6}}, "states_in_hse06": [{"charge": "+3", "sites_where_it_is_the_lowest_of_the_charges_tried_somewhere_in_the_gap": 6, "sites_by_unpaired_electrons": {"0": 6}, "formation_energy_in_r2scan_ev": {"mean": -6.21, "standard_deviation": 0.46, "sites": 6}}, {"charge": "+2", "sites_by_where_its_carriers_lie": {"on or beside the defect": 6}, "sites_where_it_is_the_lowest_of_the_charges_tried_somewhere_in_the_gap": 0, "sites_by_unpaired_electrons": {"1": 6}, "sites_by_element_with_most_spin": {"Al": 6}, "formation_energy_in_r2scan_ev": {"mean": -3.39, "standard_deviation": 0.56, "sites": 6}}, {"charge": "+1", "sites_by_where_its_carriers_lie": {"on or beside the defect": 6}, "sites_where_it_is_the_lowest_of_the_charges_tried_somewhere_in_the_gap": 6, "sites_by_unpaired_electrons": {"0": 6}, "formation_energy_in_r2scan_ev": {"mean": -0.8, "standard_deviation": 0.52, "sites": 6}}], "film": {"cells": 6, "atoms_in_a_cell": {"Al": 44, "O": 66}, "atoms_of_all_its_cells_by_number_of_bonds_in_r2scan": {"Al": {"4": 123, "5": 122, "6": 19}, "O": {"2": 13, "3": 342, "4": 41}}, "density_in_r2scan_rvv10_g_per_cm3": 3.18, "static_dielectric_constant_in_r2scan": 7.95, "electronic_dielectric_constant_in_r2scan": 2.79, "gap_in_hse06_ev": 5.46, "gap_in_r2scan_ev": 4.36, "cells_found_to_trap_one_hole_stably_with_nothing_added_in_hse06": "6 of 6", "level_of_that_hole_above_valence_edge_in_hse06_ev": {"mean": 0.62, "standard_deviation": 0.25, "sites": 6}, "cells_found_to_trap_one_electron_stably_with_nothing_added_in_hse06": "0 of 6"}, "run_times": ["a batch of r²SCAN relaxations in our DFT code, 102 runs (110 to 111 atoms): 11 to 539 s each on 16 vCPUs (AMD EPYC, Intel Xeon).", "a batch of r²SCAN single points in our DFT code, 6 runs (110 atoms): 9 to 12 s each on 16 vCPUs (AMD EPYC).", "a batch of HSE06 relaxations in our DFT code, 35 runs (110 to 111 atoms): 51 to 386 s each on 16 vCPUs (AMD EPYC).", "a batch of HSE06 single points in our DFT code, 12 runs (110 to 111 atoms): 19 to 246 s each on 16 vCPUs (AMD EPYC)."]}